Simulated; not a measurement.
{"material": "amorphous SiO₂/largely crystalline HfO₂ with an oxide layer of 50% Lu and 50% Nb", "family": "dipole layers between amorphous silica and largely crystalline hafnia", "design": {"dopant": "Nb", "codopant": "Lu", "share": 50}, "added_cations_1e14_per_cm2": {"Lu": 3.63, "Nb": 3.63}, "method": "Learned potentials made this structure. NEP89 quenched the two films, and PET-MAD relaxed them, and then, with every mass set to 25 u, melted the middle of the stack at 5000 K, held it at 3200 K for 4.5 ps, cooled it to 1400 K in 9 ps and then to 100 K, and relaxed it. r²SCAN at 500 eV (PAW, Γ point, dipole correction) then relaxed it for up to 12 steps, towards 0.12 eV/Å. Atoms tagged 0 stayed where the potentials put them, and those tagged 2 moved as one body. The undoped stacks' and crystalline oxides' values were calculated beforehand in the DFT code, with the same PAW files. A threshold shift is the vacuum step of a blank, which is the same stack with a layer of HfO₂, less this stack's.", "check_against_measurements": "This method missed its check: for six elements, differences between mean shifts were 0.32 V off, where 0.25 was allowed and predicting no change gives 0.44. That supports a large change's direction, and not its size. The other quantities are unchecked. No measured shift was compared for Lu. No measured shift was compared for Nb.", "limits": "There is no silicon channel, gate metal or fixed charge, and the layer was put at the interface by hand. The potentials have no explicit long-range electrostatics. PET-MAD's energies favour large dipoles more than r²SCAN's do, so it probably exaggerates differences between layers. The slab's free faces can set its gap. The melt's height is fixed by an assumed volume for each oxide, which the added thickness mostly repeats.", "note": "This is one small glass. Its step scatters from glass to glass by 0.6 to 1.2 V, depending on the layer, so only the mean of many is a prediction. A state's shares are as the DFT code divides it among the atoms, and another division would give other shares.", "zero_of_the_shifts": "The blank only adds HfO₂ to HfO₂, which should shift nothing, yet its vacuum step lies 0.26 ± 0.05 V from that of the stack with no layer, for an unknown cause. So the zero of these shifts is unsure by about that much, and those from the blank were mostly more negative than the measured ones.", "threshold_shift_of_all_cells_V": {"mean": 0.104, "standard_error": 0.074, "cells": 128, "mean_from_the_stack_with_no_layer": 0.369}, "r2SCAN": {"vacuum_step_hafnia_less_silica_eV": -1.802, "slab_gap_eV": 2.849, "highest_filled_state_shares": {"O": 0.93, "Si": 0.0, "Hf": 0.06, "Nb": 0.0, "Lu": 0.0}, "lowest_empty_state_shares": {"O": 0.31, "Si": 0.0, "Hf": 0.04, "Nb": 0.64, "Lu": 0.0}, "threshold_shift_V": 0.437, "largest_force_left_eV_per_angstrom": 0.112, "dopants": {"Lu": {"effective_coordination_number": 4.92, "oxygen_bond_angstrom": 2.183, "share_of_its_oxygens_on_Si": 0.55, "share_of_its_oxygens_on_Hf": 0.59}, "Nb": {"effective_coordination_number": 4.43, "oxygen_bond_angstrom": 1.927, "share_of_its_oxygens_on_Si": 0.06, "share_of_its_oxygens_on_Hf": 0.78}}, "Si_O_Si_bridges": 40, "oxygens_on_one_Si": 16, "O_O_bonds": 0}, "structure_from_the_learned_potentials": {"cell_angstrom": [10.5, 10.5, 30.0], "elements": "O O O O O Si Si O Si Si Si Si O O O O O O Si O O O Si O Si Si O Si Si O O O O O O Si O O O O Si O O O O Si Si Si O O O Si Si Si O O O O O O O Si O O O Si O O Si Si O O Hf O O O Hf Hf O O O O Hf O O Hf O O Hf O Hf O O O Hf O O O O O Hf Hf O O O O O O O Hf O O O O O O O Hf Hf Hf Hf O O O O O Hf O O Hf Hf O O Hf Hf O O Hf Hf O Hf Hf O O O O O O Nb Lu Lu O O O Nb O Lu O O O Lu O O Nb O Nb O O", "tags": "000111011101001011000011101100111010001100010100101011000010011110001111122112112121112111222211122221122222211211121122211122222212112112111221111111111111111111111111", "positions_angstrom": [[0.65, 7.372, 8.886], [7.923, 1.244, 9.115], [8.606, 9.774, 6.102], [9.853, 0.619, 10.621], [0.946, 2.278, 11.882], [7.658, 6.91, 10.253], [7.054, 9.508, 6.544], [6.452, 7.897, 10.622], [8.143, 2.818, 9.458], [6.305, 8.652, 12.05], [3.577, 5.791, 7.477], [2.023, 6.391, 12.74], [9.646, 9.429, 8.41], [1.666, 3.479, 5.55], [9.136, 7.448, 10.556], [0.365, 2.667, 7.648], [8.982, 1.956, 12.726], [5.092, 5.002, 10.14], [6.63, 6.561, 7.28], [2.725, 1.775, 7.171], [2.504, 6.864, 6.878], [7.392, 6.573, 8.724], [2.517, 2.415, 11.779], [7.163, 4.98, 16.622], [6.319, 4.485, 11.069], [6.426, 0.661, 8.852], [5.496, 0.556, 10.133], [8.585, 4.916, 17.348], [10.016, 9.482, 6.841], [9.395, 3.806, 5.777], [9.457, 3.115, 10.342], [7.524, 5.541, 11.108], [4.838, 9.423, 12.037], [0.58, 0.2, 6.658], [7.474, 9.737, 12.073], [1.262, 1.297, 7.661], [8.175, 3.65, 8.09], [7.003, 2.709, 5.851], [6.847, 3.135, 10.392], [0.889, 6.737, 11.646], [0.353, 3.848, 6.501], [1.536, 0.612, 9.09], [5.041, 6.431, 7.568], [3.271, 1.013, 11.46], [3.737, 4.37, 6.731], [0.788, 1.082, 16.183], [5.783, 1.675, 6.16], [3.136, 2.977, 6.166], [5.616, 1.388, 12.66], [4.432, 2.27, 5.433], [3.285, 5.855, 11.744], [7.929, 3.869, 6.504], [3.495, 4.968, 10.343], [0.172, 10.194, 9.622], [6.676, 9.743, 8.117], [6.801, 7.912, 6.375], [5.627, 1.62, 7.794], [6.175, 0.134, 5.718], [4.487, 6.927, 15.803], [0.434, 5.36, 7.118], [0.163, 8.031, 6.425], [0.23, 7.576, 10.432], [0.76, 9.082, 10.627], [5.723, 4.325, 12.561], [1.611, 5.287, 13.805], [0.928, 6.899, 7.331], [2.892, 5.455, 8.908], [7.207, 5.324, 6.393], [4.78, 0.456, 11.557], [9.927, 2.009, 11.454], [10.023, 5.279, 16.602], [10.148, 4.159, 20.394], [5.081, 5.228, 16.806], [1.542, 0.192, 22.554], [10.286, 8.297, 24.564], [6.8, 1.056, 20.822], [1.477, 8.205, 20.377], [3.289, 1.609, 23.038], [9.262, 8.47, 16.933], [7.072, 4.038, 20.399], [6.79, 0.239, 24.509], [3.794, 9.226, 17.355], [10.287, 6.857, 23.041], [3.066, 2.899, 13.223], [5.38, 0.758, 18.66], [8.736, 5.521, 20.496], [5.037, 7.972, 22.75], [2.896, 9.676, 20.046], [1.634, 5.105, 20.439], [3.433, 1.369, 17.406], [5.038, 9.445, 24.139], [8.549, 5.444, 22.555], [3.288, 0.24, 24.51], [8.535, 7.97, 22.753], [10.287, 2.438, 19.176], [1.72, 10.226, 15.991], [6.602, 9.022, 17.412], [6.784, 8.298, 24.567], [5.038, 2.723, 22.747], [6.79, 5.488, 24.51], [5.038, 4.195, 24.138], [3.519, 2.907, 18.738], [10.375, 6.658, 20.978], [10.291, 5.488, 24.514], [3.288, 5.49, 24.512], [3.289, 8.3, 24.565], [8.549, 0.192, 22.555], [1.54, 5.442, 22.555], [10.29, 0.238, 24.512], [0.186, 7.183, 17.441], [5.399, 3.73, 18.547], [8.538, 2.721, 22.752], [0.844, 1.202, 17.882], [7.748, 9.705, 14.901], [10.47, 9.315, 20.932], [1.538, 7.97, 22.754], [5.413, 8.775, 19.986], [3.15, 8.432, 15.528], [3.287, 6.86, 23.04], [6.786, 6.859, 23.041], [1.538, 9.445, 24.14], [8.78, 3.46, 18.107], [8.605, 6.123, 18.523], [1.621, 7.152, 16.14], [5.043, 0.196, 22.554], [10.29, 3.048, 24.562], [8.539, 9.444, 24.14], [6.786, 3.049, 24.563], [1.541, 2.72, 22.75], [1.541, 4.194, 24.139], [8.887, 10.328, 20.552], [3.29, 3.048, 24.564], [5.518, 6.258, 18.685], [2.326, 10.242, 18.175], [6.787, 1.611, 23.039], [2.889, 6.813, 20.962], [1.266, 6.356, 18.965], [8.542, 4.194, 24.139], [4.843, 0.167, 20.469], [5.084, 1.896, 15.498], [4.874, 2.919, 13.844], [10.29, 1.607, 23.038], [5.039, 5.445, 22.553], [3.602, 1.743, 20.522], [2.901, 3.502, 10.634], [2.881, 7.541, 13.58], [6.789, 6.525, 20.852], [8.152, 8.608, 19.741], [5.079, 0.365, 16.611], [1.514, 4.556, 15.744], [4.808, 6.28, 13.61], [6.98, 1.001, 16.807], [10.144, 1.508, 20.89], [1.62, 3.423, 19.156], [6.621, 7.978, 18.947], [6.283, 7.555, 13.211], [7.564, 0.682, 13.403], [9.735, 0.698, 15.896], [4.929, 4.587, 14.926], [3.265, 4.383, 17.145], [7.019, 2.126, 18.825], [3.692, 4.446, 20.319], [8.814, 0.853, 18.788], [5.506, 5.072, 20.267], [1.148, 2.522, 15.619], [8.332, 10.049, 16.531], [0.978, 8.797, 18.458], [4.652, 9.809, 15.125]]}, "structure_after_r2SCAN": {"cell_angstrom": [10.5, 10.5, 30.0], "elements": "O O O O O Si Si O Si Si Si Si O O O O O O Si O O O Si O Si Si O Si Si O O O O O O Si O O O O Si O O O O Si Si Si O O O Si Si Si O O O O O O O Si O O O Si O O Si Si O O Hf O O O Hf Hf O O O O Hf O O Hf O O Hf O Hf O O O Hf O O O O O Hf Hf O O O O O O O Hf O O O O O O O Hf Hf Hf Hf O O O O O Hf O O Hf Hf O O Hf Hf O O Hf Hf O Hf Hf O O O O O O Nb Lu Lu O O O Nb O Lu O O O Lu O O Nb O Nb O O", "tags": "000111011101001011000011101100111010001100010100101011000010011110001111122112112121112111222211122221122222211211121122211122222212112112111221111111111111111111111111", "positions_angstrom": [[0.65, 7.372, 8.886], [7.923, 1.244, 9.115], [8.606, 9.774, 6.102], [9.82, 0.579, 10.606], [1.018, 2.181, 11.717], [7.635, 6.914, 10.262], [7.054, 9.508, 6.544], [6.491, 7.924, 10.742], [8.132, 2.82, 9.459], [6.398, 8.556, 12.244], [3.577, 5.791, 7.477], [1.836, 6.235, 12.69], [9.646, 9.429, 8.41], [1.666, 3.479, 5.55], [9.1, 7.493, 10.514], [0.365, 2.667, 7.648], [9.071, 1.962, 12.712], [5.089, 5.052, 10.204], [6.63, 6.561, 7.28], [2.725, 1.775, 7.171], [2.504, 6.864, 6.878], [7.392, 6.573, 8.724], [2.583, 2.35, 11.668], [6.612, 4.942, 16.681], [6.311, 4.493, 11.122], [6.426, 0.661, 8.852], [5.612, 0.528, 10.215], [8.046, 4.872, 17.36], [10.016, 9.482, 6.841], [9.395, 3.806, 5.777], [9.468, 3.097, 10.316], [7.522, 5.547, 11.129], [5.0, 9.433, 12.2], [0.58, 0.2, 6.658], [7.679, 9.497, 12.438], [1.262, 1.297, 7.661], [8.175, 3.65, 8.09], [7.003, 2.709, 5.851], [6.845, 3.157, 10.405], [0.76, 6.632, 11.578], [0.353, 3.848, 6.501], [1.536, 0.612, 9.09], [5.041, 6.431, 7.568], [3.418, 0.967, 11.538], [3.737, 4.37, 6.731], [-0.011, 1.087, 16.045], [5.783, 1.675, 6.16], [3.136, 2.977, 6.166], [5.766, 1.374, 12.79], [4.432, 2.27, 5.433], [3.139, 5.702, 11.746], [7.929, 3.869, 6.504], [3.49, 4.908, 10.317], [0.176, 10.175, 9.616], [6.676, 9.743, 8.117], [6.801, 7.912, 6.375], [5.627, 1.62, 7.794], [6.175, 0.134, 5.718], [3.996, 6.831, 15.833], [0.434, 5.36, 7.118], [0.163, 8.031, 6.425], [0.188, 7.571, 10.406], [0.758, 9.061, 10.633], [5.686, 4.302, 12.607], [1.35, 5.166, 13.758], [0.928, 6.899, 7.331], [2.892, 5.455, 8.908], [7.207, 5.324, 6.393], [4.94, 0.44, 11.666], [9.96, 1.981, 11.403], [9.45, 5.202, 16.557], [9.54, 4.174, 20.395], [4.537, 5.113, 16.831], [0.882, 0.238, 22.546], [9.626, 8.343, 24.556], [6.128, 1.033, 20.805], [0.801, 8.275, 20.365], [2.629, 1.654, 23.029], [8.546, 8.477, 16.907], [6.431, 4.071, 20.437], [6.13, 0.284, 24.501], [3.032, 9.16, 17.319], [9.627, 6.903, 23.032], [3.041, 2.973, 13.091], [4.484, 1.069, 18.743], [8.132, 5.538, 20.484], [4.377, 8.017, 22.742], [2.131, 9.81, 19.923], [1.004, 5.121, 20.399], [2.638, 1.323, 17.344], [4.378, 9.491, 24.131], [7.889, 5.489, 22.546], [2.628, 0.285, 24.502], [7.875, 8.015, 22.744], [9.682, 2.433, 19.182], [0.893, 10.222, 15.907], [5.802, 9.102, 17.493], [6.124, 8.343, 24.559], [4.378, 2.769, 22.739], [6.13, 5.534, 24.501], [4.378, 4.24, 24.13], [2.953, 2.806, 18.759], [9.731, 6.687, 20.956], [9.631, 5.534, 24.506], [2.628, 5.536, 24.504], [2.629, 8.345, 24.557], [7.889, 0.237, 22.546], [0.88, 5.488, 22.547], [9.63, 0.283, 24.504], [-0.48, 7.156, 17.39], [4.797, 3.749, 18.576], [7.878, 2.766, 22.744], [0.022, 1.207, 17.734], [6.813, 9.804, 15.071], [9.767, 9.312, 20.971], [0.878, 8.016, 22.746], [4.61, 8.81, 20.046], [2.644, 8.233, 15.505], [2.627, 6.905, 23.031], [6.126, 6.904, 23.032], [0.878, 9.49, 24.132], [8.178, 3.435, 18.154], [8.127, 6.095, 18.502], [1.0, 7.114, 16.094], [4.383, 0.242, 22.546], [9.63, 3.093, 24.553], [7.879, 9.489, 24.131], [6.126, 3.095, 24.555], [0.881, 2.766, 22.742], [0.881, 4.239, 24.131], [8.2, 10.334, 20.556], [2.63, 3.094, 24.556], [4.873, 6.268, 18.671], [1.505, 10.2, 17.982], [6.127, 1.656, 23.03], [2.212, 6.867, 20.939], [0.62, 6.295, 18.888], [7.882, 4.24, 24.131], [4.07, 0.226, 20.484], [4.412, 1.885, 15.529], [4.768, 2.869, 13.852], [9.63, 1.653, 23.03], [4.379, 5.49, 22.545], [2.885, 1.803, 20.718], [3.008, 3.379, 10.486], [2.628, 7.415, 13.534], [6.127, 6.578, 20.827], [7.401, 8.635, 19.738], [4.336, 0.367, 16.6], [0.979, 4.501, 15.694], [4.602, 6.205, 13.615], [6.236, 1.026, 16.982], [9.467, 1.511, 20.884], [1.025, 3.334, 19.162], [5.831, 8.029, 19.017], [6.184, 7.379, 13.309], [7.765, 0.636, 13.571], [8.918, 0.714, 15.656], [4.656, 4.523, 14.937], [2.713, 4.252, 17.094], [6.378, 2.133, 18.893], [3.058, 4.476, 20.269], [8.152, 0.807, 18.772], [4.867, 5.095, 20.271], [0.403, 2.512, 15.479], [7.561, 10.058, 16.637], [0.199, 8.753, 18.461], [3.929, 9.813, 15.128]]}, "run_times": ["melt and quench of 2 cells with the learned potential PET-MAD, 64 runs (168 atoms): 2,389 to 7,216 s each on 4 vCPUs (AMD EPYC, Intel Xeon).", "r²SCAN relaxation, 128 runs (168 atoms): 129 to 948 s each on 16 vCPUs (AMD EPYC, Intel Xeon).", "HSE06 single point, 4 runs (168 atoms): 418 to 875 s each on 16 vCPUs (AMD EPYC, Intel Xeon)."]}